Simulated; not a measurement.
{"material": "MoSeS on Bi₂Te₃", "family": "stacked monolayers of unlike semiconductors", "design": {"first": "Bi2Te3", "second": "MoSeS"}, "what": "The band offsets of one monolayer on another. The barrier for an electron is the second sheet's conduction edge less the first's, and for a hole the first's valence edge less the second's. Where a sheet's two faces are of different elements, the one named last faces the other sheet. A polar sheet's free structure may be given either way up. No sheet's stability was tested. Structures are Cartesian, in Å.", "method": "The programs are VASP 6.6.1 (our patched build r9) and our DFT code, both without spin polarisation. Each free sheet is relaxed in r²SCAN+rVV10 in VASP, within its structure type, after a rough relaxation in PBEsol. Its band edges against the vacuum are from HSE06 in VASP, plus a shift by spin–orbit coupling. Its r²SCAN edges, which are given for comparison, are also VASP's, without the coupling. For Bi₂Te₃, the spin–orbit shift is the difference between HSE06's bands with and without the coupling, in our DFT code. That sheet's bands are then interpolated onto a finer k-mesh, with the help of r²SCAN's bands with the coupling, also from our DFT code. For MoSeS, the spin–orbit shift is from r²SCAN in VASP. The rise in the vacuum level across MoSeS is from HSE06 in VASP, without the coupling. A slightly strained common cell gives the spacing, the binding and the dipole that joining makes, which is added to the offsets. The stack is relaxed in r²SCAN+rVV10 in VASP, with no dipole correction. Its binding and dipole are from single points in r²SCAN+rVV10 in our DFT code, with a dipole correction and without spin–orbit coupling. The common cell stands for a twisted or incommensurate stack, on which the spacing and binding depend. The sheets' mixing of states and screening of each other are left out, as are excitons, and an alloy is one ordered cell. The check against measurements used only VASP, with spin–orbit shifts from r²SCAN, so the steps in our DFT code are untested against measurement.", "check_against_measurements": {"summary": "No barrier for electrons was scored against a measurement in this family. Five between dichalcogenides of Mo, W or Pt were missed by 0.07 eV on average (Baranowski 2017, Li 2021, Catanzaro 2023, Zhao 2024, Zhang 2025). The one that was found for another sheet, from MoS₂ into BN, is converted from two measurements for holes that disagree (Xing 2020, Huberich 2026), and the calculation is 1.3 eV under their mean. The barrier for holes failed its check, mostly through doubtful measurements that it missed by up to 2.8 eV, as from WSe₂ into SnS₂ (Zribi 2019). It was 0.4 to 0.5 eV too small into BN from three dichalcogenides (Ulstrup 2019, Sushko 2020, Magorrian 2022), and 0.4 too large from MoSe₂ into PbI₂ (Xiao 2020). From WS₂ into GaS it is 0.97 eV, against 0.58 for stoichiometric GaS and 0.92 for a sulphur-poor film (Lu 2021). The least change below is a guess from those misses. No binding energy was checked.", "properties": {"barrier for electrons": {"bar": "unchecked", "least_change_taken_as_resolved": "0.6 eV"}}, "failed": {"barrier for holes": "an error in a change of 1.12 eV, against a bar of 0.35 and 1.07 for predicting no change, mostly through three doubtful measurements among nine"}}, "first": {"name": "Bi2Te3", "formula": "Bi2Te3", "structure_type": "five planes, like Bi₂Te₃", "edges_against_the_facing_vacuum_eV": {"r2SCAN": {"valence": -5.629, "conduction": -4.309}, "HSE06": {"valence": -5.79, "conduction": -4.307}, "HSE06_with_spin_orbit_shift": {"valence": -5.586, "conduction": -5.146}}, "edges_in_this_cell's_zone": ["0.28 Å⁻¹ from Γ", "Γ"], "gap_eV": 0.439, "least_direct_gap_eV": 0.609, "vacuum_rise_from_far_to_facing_side_eV": -0.0, "before_relaxing": {"symbols": ["Te", "Bi", "Te", "Bi", "Te"], "cell": [[4.5, 0.0, 0.0], [-2.25, 3.897114, 0.0], [0.0, 0.0, 20.0]], "positions": [[0.0, 0.0, 7.0], [0.0, 2.598076, 8.5], [2.25, 1.299038, 10.0], [0.0, 0.0, 11.5], [0.0, 2.598076, 13.0]]}, "relaxed": {"symbols": ["Te", "Bi", "Te", "Bi", "Te"], "cell": [[4.37051, 0.0, 0.0], [-2.185255, 3.784972, 0.0], [0.0, 0.0, 21.554565]], "positions": [[0.0, 0.0, 7.0], [-0.0, 2.523315, 8.7212], [2.185255, 1.261657, 10.777283], [-0.0, 0.0, 12.833365], [0.0, 2.523315, 14.554565]]}}, "second": {"name": "MoSeS", "formula": "MoSeS", "structure_type": "trigonal prisms, like MoS₂", "edges_against_the_facing_vacuum_eV": {"r2SCAN": {"valence": -6.197, "conduction": -4.538}, "HSE06": {"valence": -6.444, "conduction": -4.41}, "HSE06_with_spin_orbit_shift": {"valence": -6.354, "conduction": -4.416}}, "edges_in_this_cell's_zone": ["K", "K"], "gap_eV": 1.938, "least_direct_gap_eV": 1.938, "vacuum_rise_from_far_to_facing_side_eV": 0.748, "before_relaxing": {"symbols": ["S", "Mo", "Se"], "cell": [[3.1571, 0.0, 0.0], [-1.57855, 2.734129, 0.0], [0.0, 0.0, 17.374148]], "positions": [[-0.0, 1.822753, 7.0], [0.0, 0.0, 8.576602], [-0.0, 1.822753, 10.374148]]}, "relaxed": {"symbols": ["S", "Mo", "Se"], "cell": [[3.239897, 0.0, 0.0], [-1.619949, 2.805833, 0.0], [0.0, 0.0, 17.215508]], "positions": [[-0.0, 1.870555, 7.0], [-0.0, 0.0, 8.522285], [-0.0, 1.870555, 10.215508]]}}, "alignment": "type I, with both carriers lowest in Bi₂Te₃", "barriers_from_first_into_second_eV": {"electron": 0.834, "hole": 0.664}, "stack": {"principal_strains": [[-0.0096, -0.0096], [0.0099, 0.0099]], "spacing_A": 3.476, "rigid_binding_meV_per_A2": 15.1, "rise_of_second_sheet_by_the_dipole_eV": 0.104, "before_relaxing": {"symbols": ["Te", "Bi", "Te", "Bi", "Te", "Te", "Bi", "Te", "Bi", "Te", "Te", "Bi", "Te", "Bi", "Te", "Te", "Bi", "Te", "Bi", "Te", "S", "Mo", "Se", "S", "Mo", "Se", "S", "Mo", "Se", "S", "Mo", "Se", "S", "Mo", "Se", "S", "Mo", "Se", "S", "Mo", "Se"], "cell": [[8.656903, 0.0, 0.0], [-4.328452, 7.497098, 0.0], [0.0, 0.0, 28.262073]], "positions": [[0.0, 0.0, 7.0], [-0.0, 2.499033, 8.7212], [2.164226, 1.249516, 10.777283], [0.0, 0.0, 12.833365], [-0.0, 2.499033, 14.554565], [-2.164226, 3.748549, 7.0], [-2.164226, 6.247582, 8.7212], [-0.0, 4.998065, 10.777283], [-2.164226, 3.748549, 12.833365], [-2.164226, 6.247582, 14.554565], [4.328452, 0.0, 7.0], [4.328451, 2.499033, 8.7212], [6.492677, 1.249516, 10.777283], [4.328452, 0.0, 12.833365], [4.328451, 2.499033, 14.554565], [2.164226, 3.748549, 7.0], [2.164226, 6.247582, 8.7212], [4.328451, 4.998065, 10.777283], [2.164226, 3.748549, 12.833365], [2.164226, 6.247582, 14.554565], [5.256802, 0.88401, 18.046565], [6.493502, 2.312028, 19.56885], [5.256802, 0.88401, 21.262073], [2.783401, 3.026038, 18.046565], [4.020101, 4.454056, 19.56885], [2.783401, 3.026038, 21.262073], [-2.163401, 7.310094, 18.046565], [3.401751, 1.241014, 19.56885], [-2.163401, 7.310094, 21.262073], [0.31, 5.168066, 18.046565], [1.5467, 6.596084, 19.56885], [0.31, 5.168066, 21.262073], [-0.30835, 1.955024, 18.046565], [0.92835, 3.383042, 19.56885], [-0.30835, 1.955024, 21.262073], [3.401751, 6.23908, 18.046565], [0.31, 0.17, 19.56885], [3.401751, 6.23908, 21.262073], [5.875152, 4.097052, 18.046565], [-1.545051, 5.52507, 19.56885], [5.875152, 4.097052, 21.262073]]}, "relaxed": {"symbols": ["Te", "Bi", "Te", "Bi", "Te", "Te", "Bi", "Te", "Bi", "Te", "Te", "Bi", "Te", "Bi", "Te", "Te", "Bi", "Te", "Bi", "Te", "S", "Mo", "Se", "S", "Mo", "Se", "S", "Mo", "Se", "S", "Mo", "Se", "S", "Mo", "Se", "S", "Mo", "Se", "S", "Mo", "Se"], "cell": [[8.656903, 0.0, 0.0], [-4.328452, 7.497098, 0.0], [0.0, 0.0, 28.275747]], "positions": [[0.000101, 0.000125, 7.0], [0.001058, 2.49861, 8.739633], [2.162479, 1.250354, 10.798358], [-0.000718, -0.001874, 12.855666], [0.006309, 2.508827, 14.590096], [-2.164518, 3.748551, 7.000497], [-2.165033, 6.247013, 8.739842], [0.00024, 4.998454, 10.797542], [-2.165805, 3.750593, 12.855158], [-2.163874, 6.235322, 14.59894], [4.3286, 0.000384, 7.000519], [4.328227, 2.498718, 8.738115], [6.492563, 1.246201, 10.798069], [4.330487, -0.000485, 12.859005], [4.330876, 2.499568, 14.60663], [2.164226, 3.747887, 7.000414], [2.164076, 6.248678, 8.740243], [4.330002, 4.999996, 10.797705], [2.164235, 3.748674, 12.856238], [2.155013, 6.249351, 14.601978], [5.25715, 0.881653, 18.069242], [6.490806, 2.311148, 19.588616], [5.257612, 0.882109, 21.269626], [2.777789, 3.027551, 18.071714], [4.021229, 4.452669, 19.585783], [2.783197, 3.027144, 21.270128], [-2.164083, 7.318494, 18.082358], [3.402765, 1.243429, 19.58783], [-2.159699, 7.310223, 21.274023], [0.308419, 5.167863, 18.066925], [1.547441, 6.595001, 19.584878], [0.309635, 5.169364, 21.268602], [-0.311176, 1.948051, 18.092341], [0.926543, 3.384269, 19.588914], [-0.30998, 1.957147, 21.275747], [3.41064, 6.240461, 18.081068], [0.311452, 0.169113, 19.598279], [3.400128, 6.235394, 21.273633], [5.876528, 4.096023, 18.066765], [-1.544904, 5.525833, 19.584712], [5.875185, 4.097958, 21.268656]]}}, "run_times": ["HSE06 bands of a free sheet in our DFT code, on 12×12 k-points (5 atoms): 51 s on 16 vCPUs (AMD EPYC).", "HSE06 bands of a free sheet with spin–orbit coupling in our DFT code, on 12×12 k-points (5 atoms): 3,155 s on 16 vCPUs (Intel Xeon).", "r²SCAN bands of a free sheet with spin–orbit coupling in our DFT code, on 24×24 k-points (5 atoms): 75 s on 16 vCPUs (Intel Xeon).", "single point in r²SCAN+rVV10, in our DFT code, 3 runs (20 to 41 atoms): 18 to 40 s each on 8 vCPUs (AMD EPYC)."]}